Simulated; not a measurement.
{"formula": "HfCoGe", "space_group": "Pnma", "property": "magnetic moments under pressure", "method": {"name": "r²SCAN, from cells of slightly less and more volume with the shape and atoms relaxed, at 0 K", "program": "dft", "known_error": "In our tests of r²SCAN on three strongly magnetic metals, the net moment's fall with pressure was within 12% of the measured one in two of them, but three times too small in YFe₂, and in 29 crystals whose d ln m/d ln V was 1 or more, another meta-GGA found no magnetic order in half, and typically differed by a factor of two in the rest."}, "notes": ["The values leave out spin–orbit coupling.", "The remaining notes are on the crystal's structure and ground state.", "r²SCAN can give a metal moments that are too large, or that the real one lacks, and can choose the wrong order."], "caution": "The crystal's structure or ground state is in some doubt; see the notes after the results.", "structure": {"cell": {"a": 6.437, "b": 3.98, "c": 7.08}, "sites": [["Hf", "4c", 0.0019, 0.25, 0.2016], ["Co", "4c", 0.1523, 0.25, 0.5645], ["Ge", "4c", 0.2766, 0.25, 0.8935]], "relaxed_in": "r²SCAN", "starting_structure": "a calculated one from the Materials Project"}, "values": {"log_moment_slope_with_log_volume": 3.11, "hydrostatic_bulk_modulus_GPa": 159}, "ground_state": {"method": "r²SCAN", "program": "dft", "energy_above_hull_meV_per_atom": 0, "magnetic_order": "ferromagnetic"}, "notes_on_the_results": {"notes": ["With 2% less and more volume (steps of 0.02 in ln V), and the shape and atoms relaxed, in the same magnetic order, the pressure changes by +3.32 and −3.02 GPa, which is a bulk modulus of 159 GPa. Each 1% of volume changes a by 0.35%, b by 0.52% and c by 0.13%.", "The integral of the spin density's size, which is 0.45 μB per atom, changes by −6.52% when squeezed and by +5.94% when stretched, so d ln m/d ln V is 3.11. The net moment changes by −0.055 and +0.050 μB per formula unit.", "The remaining notes are on the crystal's structure and ground state.", "Learned potentials relaxed some other structures of this formula and put them higher, and DFT didn't calculate them, so one may still be lower."]}, "run_times": {"this_property": ["r²SCAN relaxation in a fixed cell, 8 runs (12 atoms, 540 k-points, spin-polarised): from 40 s (2 steps) to 94 s (3 steps) on 16 vCPUs (AMD EPYC), summing to 8.2 min."]}}